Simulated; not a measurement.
{"series": "Ions by the loss of Cl from NCl₃₋ₙBrₙ, in the gas", "what_changes": "the number of Cl ligands that Br replaces, n", "about": "These values are gathered from the members' own records, and the series may have further members that aren't given here. A pair of members is compared in the methods that have both. The methods disagree on it if two put it in opposite orders, each by more than any stated margin, and it's otherwise too close to tell if one is within that margin. Signs are counted likewise. A percentage is null where the mean size is within the margin. Agreement between methods doesn't show that they're right.", "quantities": [{"quantity": "the threshold at 0 K of dissociative attachment, with the electron on what is lost, in eV", "methods_and_checks": ["A threshold is the least energy that an electron has to bring for the parts at rest, with no barrier or resonance calculated, and a negative one means that the step gives out energy. Single points in PySCF, in a triple-zeta basis with diffuse functions (quadruple zeta for CCSD(T)), on ωB97X-D3(BJ) structures, with a shared spin–orbit shift and, unless the value is vertical, zero-point energy. A member may never have been made. Each ion has the lowest form that any start reached. Other isomers weren't searched for, and may lie lower. Thresholds of attachment aren't checked against measurements."], "members": [{"member": "e⁻ + NCl3 → NCl2 + Cl⁻", "ωB97M-V": -2.11, "PBE0-D3(BJ)": -2.16, "r²SCAN-D4": -2.28, "B2GP-PLYP-D3(BJ)": -2.13, "CCSD(T)": -2.07}, {"member": "e⁻ + NCl2Br → NClBr + Cl⁻", "ωB97M-V": -2.03, "PBE0-D3(BJ)": -2.09, "r²SCAN-D4": -2.21, "B2GP-PLYP-D3(BJ)": -2.05, "CCSD(T)": -2.0}, {"member": "e⁻ + NClBr2 → NBr2 + Cl⁻", "ωB97M-V": -1.95, "PBE0-D3(BJ)": -2.01, "r²SCAN-D4": -2.13, "B2GP-PLYP-D3(BJ)": -1.96, "CCSD(T)": -1.94}], "agreement": {"margin": 0.05, "all methods": {"on_each_member's_sign": {"agree": 3, "disagree": 0}, "on_each_pair's_order": {"agree": 3, "disagree": 0}}, "PBE0-D3(BJ) against ωB97M-V": {"on_each_member's_sign": {"agree": 3, "disagree": 0}, "on_each_pair's_order": {"agree": 3, "disagree": 0}, "mean_difference": -0.0567, "mean_absolute_difference_as_percent_of_the_mean_size": 2.8, "mean_absolute_difference_in_changes_between_members_as_percent_of_their_mean_size": 6.2}, "r²SCAN-D4 against ωB97M-V": {"on_each_member's_sign": {"agree": 3, "disagree": 0}, "on_each_pair's_order": {"agree": 3, "disagree": 0}, "mean_difference": -0.177, "mean_absolute_difference_as_percent_of_the_mean_size": 8.7, "mean_absolute_difference_in_changes_between_members_as_percent_of_their_mean_size": 6.3}, "B2GP-PLYP-D3(BJ) against ωB97M-V": {"on_each_member's_sign": {"agree": 3, "disagree": 0}, "on_each_pair's_order": {"agree": 3, "disagree": 0}, "mean_difference": -0.0167, "mean_absolute_difference_as_percent_of_the_mean_size": 0.8, "mean_absolute_difference_in_changes_between_members_as_percent_of_their_mean_size": 6.3}, "CCSD(T) against ωB97M-V": {"on_each_member's_sign": {"agree": 3, "disagree": 0}, "on_each_pair's_order": {"agree": 3, "disagree": 0}, "mean_difference": 0.0267, "mean_absolute_difference_as_percent_of_the_mean_size": 1.3, "mean_absolute_difference_in_changes_between_members_as_percent_of_their_mean_size": 18.8}}}, {"quantity": "the threshold at 0 K of dissociative ionisation, in eV", "methods_and_checks": ["A threshold is the least energy that an electron has to bring for the parts at rest, with no barrier or resonance calculated, and a negative one means that the step gives out energy. Single points in PySCF, in a triple-zeta basis with diffuse functions (quadruple zeta for CCSD(T)), on ωB97X-D3(BJ) structures, with a shared spin–orbit shift and, unless the value is vertical, zero-point energy. A member may never have been made. Each ion has the lowest form that any start reached. Other isomers weren't searched for, and may lie lower. The check that follows covers only the members that are marked as within it. On 16 measured thresholds of dissociative ionisation (of halomethanes, three hydrides and three carbonyls), ωB97M-V is off by a mean of 0.25 eV (2.1%), which passes the limit of 3% that was set beforehand, as do its trends."], "members": [{"member": "e⁻ + NCl3 → NCl2⁺ + Cl + 2 e⁻", "ωB97M-V": 11.47, "PBE0-D3(BJ)": 11.46, "r²SCAN-D4": 11.35, "B2GP-PLYP-D3(BJ)": 11.38, "CCSD(T)": 11.45}, {"member": "e⁻ + NCl2Br → NClBr⁺ + Cl + 2 e⁻", "ωB97M-V": 11.35, "PBE0-D3(BJ)": 11.29, "r²SCAN-D4": 11.17, "B2GP-PLYP-D3(BJ)": 11.2, "CCSD(T)": 11.27}, {"member": "e⁻ + NClBr2 → NBr2⁺ + Cl + 2 e⁻", "ωB97M-V": 11.23, "PBE0-D3(BJ)": 11.14, "r²SCAN-D4": 11.01, "B2GP-PLYP-D3(BJ)": 11.02, "CCSD(T)": 11.1}], "agreement": {"margin": 0.05, "all methods": {"on_each_member's_sign": {"agree": 3, "disagree": 0}, "on_each_pair's_order": {"agree": 3, "disagree": 0}}, "PBE0-D3(BJ) against ωB97M-V": {"on_each_member's_sign": {"agree": 3, "disagree": 0}, "on_each_pair's_order": {"agree": 3, "disagree": 0}, "mean_difference": -0.0533, "mean_absolute_difference_as_percent_of_the_mean_size": 0.5, "mean_absolute_difference_in_changes_between_members_as_percent_of_their_mean_size": 33.3}, "r²SCAN-D4 against ωB97M-V": {"on_each_member's_sign": {"agree": 3, "disagree": 0}, "on_each_pair's_order": {"agree": 3, "disagree": 0}, "mean_difference": -0.173, "mean_absolute_difference_as_percent_of_the_mean_size": 1.5, "mean_absolute_difference_in_changes_between_members_as_percent_of_their_mean_size": 41.7}, "B2GP-PLYP-D3(BJ) against ωB97M-V": {"on_each_member's_sign": {"agree": 3, "disagree": 0}, "on_each_pair's_order": {"agree": 3, "disagree": 0}, "mean_difference": -0.15, "mean_absolute_difference_as_percent_of_the_mean_size": 1.3, "mean_absolute_difference_in_changes_between_members_as_percent_of_their_mean_size": 50.0}, "CCSD(T) against ωB97M-V": {"on_each_member's_sign": {"agree": 3, "disagree": 0}, "on_each_pair's_order": {"agree": 3, "disagree": 0}, "mean_difference": -0.0767, "mean_absolute_difference_as_percent_of_the_mean_size": 0.7, "mean_absolute_difference_in_changes_between_members_as_percent_of_their_mean_size": 45.8}}}, {"quantity": "the threshold at 0 K of dissociative attachment, with the electron on what remains, in eV", "methods_and_checks": ["A threshold is the least energy that an electron has to bring for the parts at rest, with no barrier or resonance calculated, and a negative one means that the step gives out energy. Single points in PySCF, in a triple-zeta basis with diffuse functions (quadruple zeta for CCSD(T)), on ωB97X-D3(BJ) structures, with a shared spin–orbit shift and, unless the value is vertical, zero-point energy. A member may never have been made. Each ion has the lowest form that any start reached. Other isomers weren't searched for, and may lie lower. Thresholds of attachment aren't checked against measurements."], "members": [{"member": "e⁻ + NCl3 → NCl2⁻ (as loosely held pieces) + Cl", "note": "NCl2⁻ has 1 stretched or broken N–Cl bond (4.59 Å). Without the long bond, its pieces are NCl (Hirshfeld charge -0.13) and Cl (Hirshfeld charge -0.87). So this value isn't comparable with an intact ion's.", "ωB97M-V": -0.62, "PBE0-D3(BJ)": -0.67, "r²SCAN-D4": -0.83, "B2GP-PLYP-D3(BJ)": -0.77, "CCSD(T)": -0.66}, {"member": "e⁻ + NCl2Br → NClBr⁻ (as loosely held pieces) + Cl", "note": "NClBr⁻ has 1 stretched or broken N–Br bond (4.78 Å). Without the long bond, its pieces are NCl (Hirshfeld charge -0.11) and Br (Hirshfeld charge -0.89). So this value isn't comparable with an intact ion's.", "ωB97M-V": -0.73, "PBE0-D3(BJ)": -0.78, "r²SCAN-D4": -0.91, "B2GP-PLYP-D3(BJ)": -0.83, "CCSD(T)": -0.75}, {"member": "e⁻ + NClBr2 → NBr2⁻ (as loosely held pieces) + Cl", "note": "NBr2⁻ has 1 stretched or broken N–Br bond (4.89 Å). Without the long bond, its pieces are NBr (Hirshfeld charge -0.16) and Br (Hirshfeld charge -0.83). So this value isn't comparable with an intact ion's.", "ωB97M-V": -0.67, "PBE0-D3(BJ)": -0.76, "r²SCAN-D4": -0.89, "B2GP-PLYP-D3(BJ)": -0.75, "CCSD(T)": -0.72}], "agreement": {"margin": 0.05, "all methods": {"on_each_member's_sign": {"agree": 3, "disagree": 0}, "on_each_pair's_order": {"agree": 1, "disagree": 0, "too_close_to_tell": 2}}, "PBE0-D3(BJ) against ωB97M-V": {"on_each_member's_sign": {"agree": 3, "disagree": 0}, "on_each_pair's_order": {"agree": 1, "disagree": 0, "too_close_to_tell": 2}, "mean_difference": -0.0633, "mean_absolute_difference_as_percent_of_the_mean_size": 9.4, "mean_absolute_difference_in_changes_between_members_as_percent_of_their_mean_size": 36.4}, "r²SCAN-D4 against ωB97M-V": {"on_each_member's_sign": {"agree": 3, "disagree": 0}, "on_each_pair's_order": {"agree": 1, "disagree": 0, "too_close_to_tell": 2}, "mean_difference": -0.203, "mean_absolute_difference_as_percent_of_the_mean_size": 30.2, "mean_absolute_difference_in_changes_between_members_as_percent_of_their_mean_size": 36.4}, "B2GP-PLYP-D3(BJ) against ωB97M-V": {"on_each_member's_sign": {"agree": 3, "disagree": 0}, "on_each_pair's_order": {"agree": 2, "disagree": 0, "too_close_to_tell": 1}, "mean_difference": -0.11, "mean_absolute_difference_as_percent_of_the_mean_size": 16.3, "mean_absolute_difference_in_changes_between_members_as_percent_of_their_mean_size": 63.6}, "CCSD(T) against ωB97M-V": {"on_each_member's_sign": {"agree": 3, "disagree": 0}, "on_each_pair's_order": {"agree": 1, "disagree": 0, "too_close_to_tell": 2}, "mean_difference": -0.0367, "mean_absolute_difference_as_percent_of_the_mean_size": 5.4, "mean_absolute_difference_in_changes_between_members_as_percent_of_their_mean_size": 27.3}}}]}